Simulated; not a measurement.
{"fragment": "CH2OH", "formula": "CH3O", "covered_by": "(CH3)3CN*, 5 in the cell, or 2.9 a nm²", "face": "Mo(110)", "about": "Part of a network of reactions for the thermal atomic layer deposition of Mo on itself. The slab was cut from the crystal at rev-vdW-DF2's lattice (a = 3.149 Å), and is 6.7 Å thick, with its lowest 50% of atoms held. In rev-vdW-DF2's tests of this slab with Cl, CO and an adatom, a finer k-mesh than the energies' moved an energy of adsorption by up to 0.03 eV (1.5%), a wider cell (where the site was the same) by 0.02 eV (0.8%), and more held layers by 0.02 eV (0.9%), where the percentages are of those energies' mean size. ", "method": "Plane-wave PAW DFT in our DFT code. rev-vdW-DF2 made the structures and vibrations, from starts that learned potentials proposed, and r²SCAN+rVV10, optB88-vdW and RPBE are single points on those structures. optB88-vdW is close kin to rev-vdW-DF2, so their agreement shows little. RPBE has no dispersion, so it binds large fragments too weakly, to the slab and to each other. A star marks what is adsorbed. Energies are electronic, with no zero-point energy unless they say so. PET-MAD ran with D3 dispersion. The slab is Mo100, with its lowest 50 atoms held, in a cell of 1.75 nm² by 25 Å, with a dipole correction. Its k-mesh is 2×2 shifted for structures and 3×3 for energies, which are extrapolated from a Gaussian smearing of 0.2 eV. Each energy had a search for lower electronic states. rev-vdW-DF2's also tested for a magnet, and the other methods have spin only where it found one. In a bond or a structure the slab's atoms are marked (s) and the layer's (l), and z is from the slab's highest atom under the layer alone. Atoms count as bonded within 1.22 times the sum of their covalent radii plus 0.1 Å, and hollows of different stacking aren't told apart. Wavenumbers are with the slab held still, so by the reduced mass the stretch of a bond to one of its atoms is too low, by up to about half where that atom is much the lighter. The layer is held still too, so the stretch of a heavy atom's bond to one of its light atoms can be several times too low. The layer's copies are spectators, and whatever the equation names is added to them. Every structure has that same count, which stay whole on the slab but are arranged anew, and its energy is taken against the layer alone, as its own search arranged it, which needn't be the lowest way. What is added can squeeze the spectators into the rest of a small cell, which can cost more than on a wide face at this coverage. Only a metal atom that is added, bare or in a complex, may bond to spectators, and not if one of its ligands is their like. Any other bond to one counts as another species, and so as another step. Whether such a layer would form, or last at a process's temperature, isn't tested here.", "the_layer_alone_in_rev-vdW-DF2": {"copies_by_their_bonds": {"N to 3 Mo": 5}}, "known_errors": ["Against 9 binding energies of H, O and small molecules on Ru, Rh and Ir, derived from measurements, the mean absolute error was 0.33 eV (29% of the mean size) in rev-vdW-DF2, 0.49 (43%) in r²SCAN+rVV10, 0.33 (29%) in optB88-vdW and 0.29 (25%) in RPBE. In rev-vdW-DF2, all of them were too strong. RPBE's error is mostly that of NH₃ and two alkanes, which it binds too weakly or not at all. In rev-vdW-DF2, 7 differences between them of over 0.2 eV (0.61 on average) were 25% off, and 100% had the right sign. So rev-vdW-DF2 missed our pass mark (0.2 eV and 25%, with differences under 50% off and 85% right in sign). Trends between faces are barely tested. No measured case had a halogen, a precursor or a large ligand, or was on Mo or a compound.", "That check is of clean faces. Among spectators only two values were checked, water's binding among O on Ru and CO's barrier to burning among O on Rh (with 0.44 of a layer, against the measured 0.5), and the mean absolute error was 0.18 eV (20% of the mean size) in rev-vdW-DF2, 0.33 (37%) in r²SCAN+rVV10, 0.18 (21%) in optB88-vdW and 0.27 (30%) in RPBE. These are too few for a pass.", "A lower arrangement may exist. A fragment that is no step's reactant has seldom had such a start.", "Of 161 random states and tops on covered faces, a search twice as long from another seed found one lower by over 0.1 eV for 29 (18%), by 1.12 eV at most, and only a higher one for 25. It found one for 1 of the 2 that had none.", "In 14 random cases with no spin in the narrower cells, VASP's r²SCAN+rVV10 gave the saddles' heights over their two ends within 0.008 eV of this program's on average (1.0% of their mean size), and 0.04 eV at worst."], "search": "The learned potential PET-MAD relaxed 73 starts, and then 32 changes to the lowest. Some were set aside, as a spectator broke up (1 start). Another learned potential relaxed the lowest again. DFT relaxed 4 of the proposed structures.", "reaction": "CH4(g) + H2O(g) → CH2OH* + 1.5 H2(g)", "its_energy_eV": {"covered": {"rev-vdW-DF2": 0.75, "r²SCAN+rVV10": 0.73, "optB88-vdW": 0.73, "RPBE": 1.99, "range": "1.26 eV, 120% of their mean size (0.02 eV without RPBE)", "signs": "agree"}, "clean": {"rev-vdW-DF2": 0.48, "r²SCAN+rVV10": 0.46, "optB88-vdW": 0.48, "RPBE": 1.33}}, "rise_from_the_clean_face_eV": {"rev-vdW-DF2": 0.27, "r²SCAN+rVV10": 0.26, "optB88-vdW": 0.25, "RPBE": 0.66, "range": "0.41 eV, 114% of their mean size (0.02 eV without RPBE)", "signs": "agree"}, "in_rev-vdW-DF2": {"bonded": "C to 2 Mo; O to 1 Mo", "bonded_on_the_clean_face": "C to 2 Mo; O to 1 Mo", "bonds_to_the_slab_Å": {"C1–Mo(s)": [2.25, 2.46], "O4–Mo(s)": [2.25]}, "own_bonds_Å": {"C1–H2": 1.11, "C1–H3": 1.13, "C1–O4": 1.49, "O4–H5": 0.98}, "bader_charge_e": -0.54, "bader_charges_e": {"C1": -0.03, "H2": 0.04, "H3": -0.03, "O4": -1.07, "H5": 0.56}, "work_function_eV": {"the_layer_alone": 3.5, "with_it": 3.34}, "wavenumbers_cm-1": "168 185 284 327 349 418 476 789 1077 1143 1214 1323 2675 2886 3517", "to_the_nearest_spectators_Å": ["H5–H(l) 1.73", "H5–H(l) 2.20", "H2–H(l) 2.38"], "structure_Å": "C1 0.00 0.00 1.80; H2 -0.75 0.44 2.49; H3 0.08 -1.08 2.13; O4 1.30 0.66 2.09; H5 1.88 0.03 2.57; Mo(s) 0.00 -1.64 -0.03; Mo(s) -0.87 0.85 -0.09; Mo(s) 1.95 0.82 -0.05; H(l) 1.68 -1.46 3.42; H(l) 4.02 0.56 2.69; H(l) -2.34 -1.29 2.86"}, "notes": ["Some of the clean face's values are from a cell of another width."], "run_times": ["a search for a fragment's layers with the learned potential PET-MAD (226 atoms): 4,236 s on 16 vCPUs (AMD EPYC).", "anneals by molecular dynamics, and relaxations with a learned potential, and not DFT (170 atoms): 142 s on one shared H100.", "relaxations with a learned potential, and not DFT, 2 runs (170 to 175 atoms): 2 to 3 s each on one shared H100.", "rev-vdW-DF2 relaxation of a slab in our DFT code, 8 runs (170 to 175 atoms): 277 to 1,708 s each on 16 vCPUs (AMD EPYC, Intel Xeon).", "a run of our DFT code that needed more memory, 2 runs (170 to 175 atoms): 297 to 547 s each on 16 vCPUs (AMD EPYC).", "rev-vdW-DF2 single point on a slab in our DFT code, with a search for lower electronic states, 2 runs (170 to 175 atoms): 303 to 585 s each on 32 vCPUs (AMD EPYC, Intel Xeon).", "a search for a fragment's poses with the learned potential PET-MAD (105 atoms): 351 s on 16 vCPUs (AMD EPYC).", "a search for a fragment's poses among spectators with the learned potential PET-MAD (175 atoms): 990 s on 16 vCPUs (Intel Xeon).", "r²SCAN+rVV10 single point on a slab in our DFT code, with a search for lower electronic states, 2 runs (170 to 175 atoms): 345 to 658 s each on 16 vCPUs (AMD EPYC, Intel Xeon).", "optB88-vdW single point on a slab in our DFT code, with a search for lower electronic states, 2 runs (170 to 175 atoms): 108 to 471 s each on 16 vCPUs (AMD EPYC, Intel Xeon).", "RPBE single point on a slab in our DFT code, with a search for lower electronic states, 2 runs (170 to 175 atoms): 95 to 215 s each on 16 vCPUs (AMD EPYC, Intel Xeon).", "rev-vdW-DF2 single point on a slab in our DFT code, with a search for lower electronic states (170 atoms): 82 s on 16 vCPUs (AMD EPYC).", "rev-vdW-DF2 force constants of an adsorbate by finite differences in our DFT code (175 atoms): 2,950 s on 16 vCPUs (Intel Xeon)."]}